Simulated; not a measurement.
{"material": "A free film of brookite (Pbca) TiO2 with (001) faces, 4 layers of cations thick, at its crystal's own lattice, bare", "series": ["A free film of brookite (Pbca) TiO2 with (001) faces, at its crystal's own lattice, bare. What changes is the thickness."], "method": "Plane-wave PAW DFT in VASP 6.6.1, with static nuclei and a 600 eV cutoff, on a neutral periodic film of Ti16O32 with 14 Å of vacuum and a dipole correction. It was cut from the crystal's r²SCAN+rVV10 structure (indexed on a cell of 9.167, 5.441 and 5.123 Å at 90.0°, 90.0° and 90.0°), with a face of 5.441 × 9.167 Å at 90.0°. Energies are on a 2×1 k-mesh that is shifted off Γ. Levels are on a 2×2 one with Γ, which can miss a band's edge, and so are HSE06's energies, as differences from r²SCAN+rVV10's. One-shot HSE06 is HSE06's energy and levels on r²SCAN+rVV10's orbitals, without self-consistency. There is no vibrational energy, substrate or electrode. The learned potential PET-MAD, with an electrostatic term of ours, relaxed 638 arrangements of a face on 2 cuts of the crystal, with the inside held, and then 62 whole films. It also relaxed 6 starts made from the forms that like films take at another thickness or strain, in a smaller cell or in a like compound. With steps from PET-MAD, r²SCAN+rVV10 relaxed 2 structures, and this is the lowest that keeps the phase. The others ended -0.62 eV from it. No larger cell was searched, and no other phase unless this film or a like one fell into it. Every atom was free, with no symmetry. The other functionals' values are single points on that structure and on its crystal's. By our own marks, a film keeps its phase if at most a twentieth of its middle layers' bonds break, as few are new, and as vectors they lie within 0.35 Å of the crystal's on average. A bond that moves by over 1.2 Å counts as broken.", "known_errors": ["r²SCAN+rVV10's bare surface energies, as means over Wulff shapes, against 17 measured on oxides, nearly all by calorimetry on powders: 28% off on average (our mark is 25%), and 7 are too large in size; the changes between them are 79% off (mark 50%), and 37 of 49 go the right way. This missed our marks. The measurements disagree too: monoclinic ZrO2 has 3.45 J/m² by its heat of solution (Radha et al., 2009), and 1.93 by that of adsorbing water (Drazin and Castro, 2015).", "r²SCAN+rVV10's shifts of the outer atoms, against 18 from diffraction on TiO2, Al2O3, MgO and ZnO: 64% off on average (our mark is 40%), and 12 are too large in size; 16 of 18 have the right sign. This missed our marks.", "The crystals' ionisation energies in HSE06, one-shot or self-consistent, against 9 from photoemission on oxides and GaN: 7% off on average (our mark is 10%), and 3 are too large in size; the changes between them are 71% off (mark 50%), and 24 of 27 go the right way. This missed our marks.", "A search with twice the effort, from another seed, found a lower form, by over 0.02 J/m², in 0 of 40 bare films that keep their phase. The largest gain was 0.00 J/m², or 0% of their mean surface energy.", "The records give the forms so found, but a film with no such start may have missed as much.", "In PBEsol, Quantum ESPRESSO's energies for each area differ from VASP's by 1.1% on average, in 82 of our bare films.", "On average over the 83 of our bare TiO2 films that had both, one-shot HSE06 differs from self-consistent HSE06 by 1.2% in the energy for each area, -0.04 eV (-0.4%) in the ionisation energy and +0.40 eV (+10.1%) in the gap.", "All these functionals put the anatase, brookite and α-PbO₂-type crystals under rutile, but calorimetry has the first two 27 and 7 meV per cation over it (Ranade et al., 2002), so comparisons of TiO2's phases are biased against rutile."], "doubts": ["Some of these results are doubtful; see the notes after them."], "thickness_at_the_crystal's_density_nm": 1.02, "r²SCAN+rVV10_phase": "Of the 72 bonds that its middle has as cut, it has broken 0, and it has made 0 new. As vectors they lie 0.23 Å from the crystal's. The coordination there is 5.6. So it keeps its phase. It is only metastable, as another film that was found lies 0.62 eV a cell (39 meV per cation) lower in r²SCAN+rVV10, at the same lattice. Of the 72 bonds that that one's middle has as cut, it has broken 12, and it has made 0 new. As vectors they lie 0.54 Å from the crystal's. The coordination there is 5.1. So it has left its phase, as it was cut. Of the compound's crystals that we calculated, each turned and strained to fit, the nearest to its middle is brookite (Pbca), with the atoms a root-mean-square 0.37 Å off, and the next is α-PbO₂-type (Pbcn), at 0.83 Å. That is no close fit.", "energies": {"about": "The film's energy over that of its crystal, for the area of its two faces, so it's their mean.", "surface_energy_J_per_m2": {"r²SCAN+rVV10": 1.396, "r²SCAN": 1.175, "PBEsol": 1.075, "LDA": 1.335, "one-shot HSE06": 1.051, "HSE06": 1.061, "spread_as_percent_of_the_main_value": 25}, "the_compound's_usual_phase": "rutile (P4₂/mnm)", "the_film's_energy_over_that_phase's_crystal_meV_per_cation": {"r²SCAN+rVV10": 527.4, "r²SCAN": 428.4, "PBEsol": 376.4, "LDA": 487.8, "one-shot HSE06": 366.3, "HSE06": 371.3}, "its_own_crystal's_part_of_that_meV_per_cation": {"r²SCAN+rVV10": -15.8, "r²SCAN": -28.7, "PBEsol": -41.9, "LDA": -31.7, "one-shot HSE06": -42.7, "HSE06": -41.7}}, "r²SCAN+rVV10_stress": {"about": "The film's stress beyond its crystal's, as the mean of its two faces. It's positive where a face would shrink, and x is along the cell's first axis.", "surface_stress_N_per_m": {"xx": 1.8, "yy": 1.4, "xy": -0.01}}, "levels_eV": {"the_top's_vacuum_over_the_bottom's": {"r²SCAN+rVV10": 0.0, "r²SCAN": 0.0, "PBEsol": 0.0, "LDA": 0.0, "HSE06": 0.0}, "about_the_edges": "Against the vacuum beside each face. The film's own edges are its last filled and first empty levels, wherever in the film they lie. The crystal's edges are those of the bulk, placed by the mean potential at the middle layers' cations, so they leave out surface states and confinement.", "the_film's_own_edges": {"r²SCAN+rVV10": {"top": {"ionisation_energy": 7.26, "electron_affinity": 4.63}, "bottom": {"ionisation_energy": 7.26, "electron_affinity": 4.63}, "gap": 2.63}, "one-shot HSE06": {"top": {"ionisation_energy": 7.95, "electron_affinity": 3.76}, "bottom": {"ionisation_energy": 7.95, "electron_affinity": 3.76}, "gap": 4.19}, "HSE06": {"top": {"ionisation_energy": 7.97, "electron_affinity": 4.19}, "bottom": {"ionisation_energy": 7.97, "electron_affinity": 4.19}, "gap": 3.78}}, "the_crystal's_edges": {"r²SCAN+rVV10": {"top": {"ionisation_energy": 7.43, "electron_affinity": 4.71}, "bottom": {"ionisation_energy": 7.43, "electron_affinity": 4.71}, "gap": 2.72}, "one-shot HSE06": {"top": {"ionisation_energy": 8.12, "electron_affinity": 3.88}, "bottom": {"ionisation_energy": 8.12, "electron_affinity": 3.88}, "gap": 4.24}, "HSE06": {"top": {"ionisation_energy": 8.16, "electron_affinity": 4.29}, "bottom": {"ionisation_energy": 8.16, "electron_affinity": 4.29}, "gap": 3.86}}}, "r²SCAN+rVV10_structure": {"about": "Coordinations are Hoppe's effective ones, with their weighted bond lengths. An anion's charge is Bader's, with its hydrogens'. A face's anions are those down to 1.2 Å under its outer layer of cations. As cut, each layer has cations at more than one height, and the spacings are between the layers' mean heights, not between single planes.", "space_group_within_0.05_A": "P2_1/c", "its_cut_leaves_two_like_faces": true, "the_crystal": {"coordination": 5.8, "bond_A": 1.943, "bader_charge_e": 2.35, "anions": ["16 O on 3 cations at 1.96 Å, -1.18 e"]}, "layers_of_cations_from_the_top": {"coordination": [4.2, 5.6, 5.6, 4.2], "bond_A": [1.867, 1.937, 1.937, 1.867], "bader_charge_e": [2.27, 2.33, 2.33, 2.27]}, "spacings_between_them_A": [2.492, 2.657, 2.492], "their_changes_from_the_crystal's_percent": [-2.7, 3.7, -2.7], "each_face's_anions_and_any_foreign_ones_inside": {"top": ["6 O on 2 cations at 1.85 Å, -1.11 e", "2 O on 3 cations at 1.96 Å, -1.20 e"], "bottom": ["6 O on 2 cations at 1.85 Å, -1.11 e", "2 O on 3 cations at 1.96 Å, -1.20 e"]}, "cell_A": [[5.441, 0.0, 0.0], [0.0, 9.167, 0.0], [0.0, 0.0, 24.4]], "fractional_positions": {"O": "0.8167 0.7284 0.7122; 0.3169 0.7714 0.7121; 0.8409 0.0245 0.6804; 0.3412 0.4750 0.6804; 0.8440 0.5029 0.6427; 0.3436 0.9969 0.6426; 0.0665 0.7787 0.6113; 0.5665 0.7208 0.6112; 0.4074 0.2724 0.5988; 0.9072 0.2273 0.5987; 0.6626 0.9997 0.5693; 0.1623 0.4997 0.5692; 0.6549 0.5063 0.5364; 0.1552 0.9932 0.5363; 0.8785 0.7274 0.5066; 0.3785 0.7720 0.5065; 0.6212 0.2272 0.4935; 0.1213 0.2719 0.4934; 0.8445 0.0060 0.4637; 0.3449 0.4930 0.4636; 0.8375 0.4996 0.4308; 0.3371 0.9996 0.4307; 0.0925 0.7720 0.4013; 0.5923 0.7269 0.4012; 0.4333 0.2785 0.3888; 0.9331 0.2207 0.3887; 0.6560 0.0024 0.3573; 0.1559 0.4964 0.3573; 0.6586 0.5243 0.3196; 0.1587 0.9748 0.3196; 0.6827 0.2280 0.2879; 0.1829 0.2710 0.2878", "Ti": "0.0338 0.8508 0.6819; 0.5340 0.6488 0.6818; 0.6366 0.1073 0.6313; 0.1365 0.3924 0.6313; 0.3677 0.8827 0.5801; 0.8679 0.6170 0.5801; 0.9163 0.1410 0.5288; 0.4165 0.3583 0.5288; 0.5833 0.6410 0.4712; 0.0834 0.8583 0.4712; 0.1319 0.3823 0.4199; 0.6319 0.1166 0.4199; 0.8633 0.6070 0.3687; 0.3631 0.8921 0.3686; 0.4657 0.3506 0.3182; 0.9657 0.1486 0.3181"}}, "notes_on_the_results": {"doubts": ["Any faces with which it leaves its phase are passed over, so its faces needn't be those that it has at other thicknesses.", "No barrier towards the lower film was calculated, so this one may only rest on a shoulder on the way there."]}, "run_times": ["a crystal's r²SCAN+rVV10 relaxation in VASP, with steps from PET-MAD, 2 runs (12 to 24 atoms): 394 to 976 s each on 16 vCPUs (AMD EPYC, Intel Xeon).", "a search of the faces with the learned potential PET-MAD, 3 runs (48 atoms): 228 to 350 s each on 16 vCPUs (AMD EPYC).", "a film's r²SCAN+rVV10 relaxation in VASP, with steps from PET-MAD, 2 runs (48 atoms): 372 to 692 s each on 16 vCPUs (AMD EPYC).", "relaxations with the learned potential PET-MAD, 3 runs (48 atoms): 30 to 72 s each on 8 vCPUs (AMD EPYC).", "a film's single points in VASP, in r²SCAN+rVV10, r²SCAN, PBEsol and the LDA, with Bader's charges by critic2 (48 atoms): 1,722 s on 16 vCPUs (AMD EPYC).", "a film's one-shot HSE06 single point in VASP, after one in r²SCAN+rVV10 (48 atoms): 1,656 s on 16 vCPUs (Intel Xeon).", "a film's HSE06 single point in VASP, after one in r²SCAN+rVV10 (48 atoms): 8,796 s on 32 vCPUs (Intel Xeon).", "a crystal's single points in VASP, in r²SCAN+rVV10, r²SCAN, PBEsol and the LDA, with Bader's charges by critic2, 2 runs (6 to 24 atoms): 170 to 580 s each on 8 vCPUs (AMD EPYC).", "a crystal's one-shot HSE06 single point in VASP, after one in r²SCAN+rVV10, 2 runs (24 atoms): 318 to 511 s each on 16 vCPUs (AMD EPYC).", "a crystal's HSE06 single point in VASP, after one in r²SCAN+rVV10, 3 runs (6 to 24 atoms): 2,179 to 6,388 s each on 32 vCPUs (AMD EPYC, Intel Xeon).", "a crystal's single points in VASP, in r²SCAN+rVV10, r²SCAN, PBEsol and the LDA, with Bader's charges by critic2 (24 atoms): 640 s on 16 vCPUs (AMD EPYC).", "a crystal's r²SCAN+rVV10 relaxation in VASP, with steps from PET-MAD, 2 runs (6 atoms): 218 to 370 s each on 8 vCPUs (AMD EPYC, Intel Xeon).", "a crystal's one-shot HSE06 single point in VASP, after one in r²SCAN+rVV10 (6 atoms): 351 s on 8 vCPUs (AMD EPYC)."]}